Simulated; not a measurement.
{"formula": "V3S", "space_group": "I-42m", "property": "surface energy and work function", "of": {"face": "(1 0 1)", "termination": "half a plane of S, with V at 0.16 Å beneath it as cut"}, "method": {"name": "r²SCAN on a slab", "program": "dft", "known_error": "In our r²SCAN tests, work functions were 0.2 eV too low on average and up to 0.7 (37 faces of 16 crystals), and five elements' mean surface energies within 21% of measurement; compounds' are untested."}, "notes": ["The surface stress is rough: in our test on one face of a metal, it went from 0.8 to 1.9 N/m with the mesh and the thickness.", "The cut leaves half of one plane on each side, and a face that ends in a whole plane can have very different values.", "The cut breaks 42.8 V–V (2.62 to 3.07 Å) and 28.6 V–S (2.32 to 2.40 Å) bonds per nm², for the two new faces together.", "The slab is bare and stoichiometric. A learned potential (PET-OMat) chose its cut and starting positions, from which r²SCAN relaxed it, with its middle held. A reconstruction may have been missed, and no other thickness was tried.", "The remaining notes are on the crystal's structure and ground state.", "A real form can lie above another if it is made at high pressure or temperature. DFT can also misrank two forms, as r²SCAN puts rutile above anatase, and hcp Co above bcc."], "structure": {"cell": {"a": 9.399, "c": 4.523}, "sites": [["V", "8f", 0.3578, 0, 0], ["V", "8i", 0.0914, 0.0914, 0.2381], ["V", "8i", 0.2001, 0.2001, 0.7403], ["S", "8g", 0.2882, 0, 0.5]], "relaxed_in": "r²SCAN", "starting_structure": "a measured one from the Crystallography Open Database", "slab": {"atoms": 96, "thickness_A": 12.2, "surface_cell": {"a": 9.4, "b": 10.43, "gamma": 90.0}}}, "values": {"surface_energy_J_per_m2": 2.09, "work_function_eV": 3.76, "tensile_surface_stress_averaged_over_directions_N_per_m": 2.8, "outer_atoms_move_out_from_slab_middle_A": {"S": {"least": -0.16, "greatest": 0.07}}}, "ground_state": {"method": "r²SCAN", "program": "dft", "energy_above_hull_meV_per_atom": 43, "magnetic_order": "none"}, "notes_on_the_results": {"notes": ["Relaxing forms new V–V bonds of 2.36 Å in place of severed ones.", "Another cut of this face gives 2.06 J/m², as the mean of its two sides.", "Another cut of this face gives 2.08 J/m², as the mean of its two sides.", "The remaining notes are on the crystal's structure and ground state.", "Another structure of this formula, one from the Materials Project in space group P4_2/nbc, lies 12 meV per atom below the crystal."]}, "run_times": {"this_property": ["The learned potential PET-OMat, first guess at the structure, which DFT may not use (16 atoms): 14 s on 4 vCPUs (AMD EPYC).", "The learned potential PET-OMat, screening and relaxations of candidate slabs, 3 runs (at most 112 atoms): from 3.5 min (1 face) to 7.2 min (13 faces) on 16 vCPUs (AMD EPYC), summing to 15 min.", "r²SCAN relaxation in a fixed cell, 5 runs (cell with vacuum): from 83 s (32 atoms, 64 k-points, 6 steps) to 12 min (96 atoms, 16 k-points, 12 steps) on 16 vCPUs (AMD EPYC), summing to 33 min.", "r²SCAN single point, 10 runs: from 56 s (16 atoms, 1,024 k-points) to 4.3 min (96 atoms, 36 k-points, cell with vacuum) on 16 vCPUs (AMD EPYC), summing to 20 min.", "Together these used 18 vCPU-hours.", "These runs were for 5 cuts of its faces together."]}}